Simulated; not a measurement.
{"step": "Al(CH3)2Cl* → Al(CH3)2* + Cl*", "covered_by": "Br*, 12 in the cell, or 8.6 a nm²", "face": "Al₃Ti(110)", "about": "Part of a network of reactions for the thermal atomic layer deposition of Al3Ti on itself. The slab was cut from the crystal at rev-vdW-DF2's lattice (a = 3.833, c = 8.610 Å), and is 8.1 Å thick, with its lowest 57% of atoms held and Al outermost. In rev-vdW-DF2 it had the lowest surface energy of 23 endings of 9 low-index faces that aren't polar, each in its smallest cell, at chemical potentials midway between those of the film's equilibria with its two neighbouring solids. In rev-vdW-DF2's tests of this slab with Cl, CO and an adatom, a finer k-mesh than the energies' moved an energy of adsorption by up to 0.03 eV (1.9%), a wider cell (where the site was the same) by 0.007 eV (0.5%), and more held layers by 0.07 eV (4.5%), where the percentages are of those energies' mean size.", "method": "Plane-wave PAW DFT in our DFT code. rev-vdW-DF2 made the structures and vibrations, from starts that learned potentials proposed, and r²SCAN+rVV10, optB88-vdW and RPBE are single points on those structures. optB88-vdW is close kin to rev-vdW-DF2, so their agreement shows little. RPBE has no dispersion, so it binds large fragments too weakly, to the slab and to each other. A star marks what is adsorbed. Energies are electronic, with no zero-point energy unless they say so. PET-MAD ran with D3 dispersion. The slab is Al66Ti18, with its lowest 48 atoms held, in a cell of 1.40 nm² by 27.5 Å, with a dipole correction. Its k-mesh is 2×2 shifted for structures and 3×3 shifted for energies, which are extrapolated from a Gaussian smearing of 0.2 eV. Each energy had a search for lower electronic states. rev-vdW-DF2's also tested for a magnet, and the other methods have spin only where it found one. In a bond or a structure the slab's atoms are marked (s) and the layer's (l), and z is from the slab's highest atom under the layer alone. Atoms count as bonded within 1.22 times the sum of their covalent radii plus 0.1 Å, and hollows of different stacking aren't told apart. Wavenumbers are with the slab held still, so by the reduced mass the stretch of a bond to one of its atoms is too low, by up to about half where that atom is much the lighter. The layer is held still too, so the stretch of a heavy atom's bond to one of its light atoms can be several times too low. The layer's copies are spectators, and whatever the equation names is added to them. Every structure has that same count, which stay whole on the slab but are arranged anew, and its energy is taken against the layer alone, as its own search arranged it, which needn't be the lowest way. What is added can squeeze the spectators into the rest of a small cell, which can cost more than on a wide face at this coverage. Only a metal atom that is added, bare or in a complex, may bond to spectators, and not if one of its ligands is their like. Any other bond to one counts as another species, and so as another step. Whether such a layer would form, or last at a process's temperature, isn't tested here. Each reactant and product is at its lowest found, in a cell of its own with the whole layer. But Al(CH3)2Cl* was sought by landing the free molecule, so a lower form may lie behind a barrier. A path may pass through such a form, and the values still count from the given one.", "the_layer_alone_in_rev-vdW-DF2": {"copies_by_their_bonds": {"Br to 2 Al and 1 Ti": 5, "Br to 1 Al": 4, "Br to 2 Al": 3}, "it_rebuilds_the_face": "It moves atoms of the slab by up to about 1.6 Å."}, "search": "The learned potential PET-MAD began 18 scans and 40 guesses with the bonds half made, tried tops in 80 further arrangements of the spectators, and refined the lowest. DFT tried 2 of its lowest paths, and a lower one may exist. Moves between sites, of the spectators too, are taken to be faster than the step.", "known_errors": ["Against 15 barriers of small molecules on Ru, Rh, Ir and NiAl, derived from measurements (three are those of functionals that match molecular beams, one of them RPBE), the mean absolute error was 0.41 eV (46% of the mean size) in rev-vdW-DF2, 0.50 (55%) in r²SCAN+rVV10, 0.35 (39%) in optB88-vdW and 0.16 (18%) in RPBE. On average rev-vdW-DF2 put the 7 from the gas 0.56 eV (77%) too low, the 5 splittings on the surface 0.29 eV (31%) too low and the 3 recombinations 0.28 eV (22%) too high. In rev-vdW-DF2, 29 differences between them of over 0.2 eV (0.87 on average) were 58% off, and 86% had the right sign. So rev-vdW-DF2 missed our pass mark (0.2 eV and 25%, with differences under 50% off and 85% right in sign). RPBE met it. Trends between faces are barely tested. No measured case had a halogen, a precursor or a large ligand, or was on Mo or a silicide.", "In all 26 whole reactions that were checked against tabulated enthalpies (of metal halides, carbonyls and RuO₄), all four methods put the way from the gaseous precursor to the film too far uphill, by a mean 1.6 to 1.9 eV a molecule (47% to 57% of the mean size). Their spread doesn't show this error, and how it's shared among the steps is unknown.", "That check is of clean faces. Among spectators only two values were checked, water's binding among O on Ru and CO's barrier to burning among O on Rh (with 0.44 of a layer, against the measured 0.5), and the mean absolute error was 0.18 eV (20% of the mean size) in rev-vdW-DF2, 0.33 (37%) in r²SCAN+rVV10, 0.18 (21%) in optB88-vdW and 0.27 (30%) in RPBE. These are too few for a pass.", "A lower arrangement may exist. A fragment that is no step's reactant has seldom had such a start.", "Of 161 random states and tops on covered faces, a search twice as long from another seed found one lower by over 0.1 eV for 29 (18%), by 1.12 eV at most, and only a higher one for 25. It found one for 1 of the 2 that had none.", "In 14 random cases with no spin in the narrower cells, VASP's r²SCAN+rVV10 gave the saddles' heights over their two ends within 0.008 eV of this program's on average (1.0% of their mean size), and 0.04 eV at worst."], "outcome": "The top is a saddle that was converged on DFT's forces, with a negative curvature along its mode. DFT relaxations from its two sides gave the structures before and after it. Those could stop at 0.05 eV/Å, so either may be a shelf and no true minimum.", "top_above_the_free_molecule_eV": {"covered": {"rev-vdW-DF2": 0.25, "r²SCAN+rVV10": 0.28, "optB88-vdW": 0.14, "RPBE": 1.31, "range": "1.17 eV, 236% of their mean size (0.14 eV without RPBE)", "signs": "agree"}}, "in_rev-vdW-DF2": {"apart": {"Al(CH3)2*": "it lies clear of the slab; Al to a spectator's Br (×2)"}, "along_the_path": {"before": {"eV_against_the_top_on_the_structures_mesh": -0.28, "parting_Al1–Cl10_Å": 2.36, "bonded": "Cl to 1 Al; Al to a spectator's Br"}, "top": {"eV_against_the_top_on_the_structures_mesh": 0.0, "parting_Al1–Cl10_Å": 2.97, "bonded": "Cl to 1 Al; Al to a spectator's Br (×2)"}, "after": {"eV_against_the_top_on_the_structures_mesh": -0.28, "parting_Al1–Cl10_Å": 4.21, "bonded": "Cl to 2 Al; Al to a spectator's Br (×2)"}}, "at_the_top": {"bonds_to_the_slab_Å": {"Cl10–Al(s)": [2.26]}, "own_bonds_Å": {"Al1–C2": 1.95, "Al1–C6": 1.96}, "bader_charge_e": -0.0, "bader_charges_e": {"Al1": 2.21, "C2": -0.72, "C6": -0.72, "Cl10": -0.81}, "work_function_eV": {"the_layer_alone": 5.39, "with_it": 5.21}, "to_the_nearest_spectators_Å": ["Al1–Br(l) 2.47", "Al1–Br(l) 2.90", "H9–Br(l) 2.97"], "structure_Å": "Al1 0.00 0.00 3.78; C2 -1.55 -0.65 4.77; H3 -2.45 -0.82 4.16; H4 -1.79 0.09 5.55; H5 -1.30 -1.60 5.28; C6 1.62 0.47 4.76; H7 2.17 -0.44 5.05; H8 1.33 0.99 5.70; H9 2.31 1.12 4.21; Cl10 -0.76 -2.32 2.08; Al(s) 0.23 -1.54 0.21; Br(l) -0.70 1.71 2.15; Br(l) 1.88 -0.56 1.64; Br(l) 3.08 3.17 2.21"}}, "notes": ["In rev-vdW-DF2 the reactant's state has a rearranged layer and slab, which by themselves lie 0.85 eV below those against which the top is taken. The path wasn't joined to it, so no energy or rate is taken from that state.", "The clean face's top is no saddle.", "The two faces' tops are bound in unlike ways, so their difference includes a change of path.", "Where a top lies below the reactants or the products, the barrier is only the rise to the higher of those."], "notes_on_the_results": {"doubts": ["Al(CH3)2*, with the layer, moves an atom of the slab by about 1.83 Å, so it doesn't simply lie on the face as that was cut.", "The top, with the layer, moves an atom of the slab by about 1.8 Å, so it doesn't simply lie on the face as that was cut."]}, "run_times": ["a search for a fragment's layers with the learned potential PET-MAD (102 atoms): 3,345 s on 16 vCPUs (AMD EPYC).", "anneals by molecular dynamics, and relaxations with a learned potential, and not DFT (96 atoms): 150 s on one shared H100.", "relaxations with a learned potential, and not DFT (96 atoms): 1 s on one shared H100.", "rev-vdW-DF2 relaxation of a slab in our DFT code, 5 runs (96 atoms): 72 to 238 s each on 16 vCPUs (AMD EPYC, Intel Xeon).", "rev-vdW-DF2 single point on a slab in our DFT code, with a search for lower electronic states, 6 runs (96 to 106 atoms): 21 to 421 s each on 16 vCPUs (AMD EPYC, Intel Xeon).", "a search for a fragment's poses with the learned potential PET-MAD (94 atoms): 1,115 s on 16 vCPUs (Intel Xeon).", "a search for a step's saddles with the learned potential PET-MAD, 2 runs (94 to 106 atoms): 1,293 to 2,657 s each on 16 vCPUs (AMD EPYC, Intel Xeon).", "a search for a fragment's poses among spectators with the learned potential PET-MAD (106 atoms): 1,126 s on 16 vCPUs (Intel Xeon).", "rev-vdW-DF2 search for a saddle and its ends in our DFT code, with the learned potential PET-MAD choosing the steps (106 atoms): 531 s on 16 vCPUs (AMD EPYC).", "r²SCAN+rVV10 single point on a slab in our DFT code, with a search for lower electronic states, 3 runs (96 to 106 atoms): 159 to 473 s each on 16 vCPUs (AMD EPYC, Intel Xeon).", "optB88-vdW single point on a slab in our DFT code, with a search for lower electronic states, 3 runs (96 to 106 atoms): 64 to 107 s each on 16 vCPUs (AMD EPYC, Intel Xeon).", "RPBE single point on a slab in our DFT code, with a search for lower electronic states, 3 runs (96 to 106 atoms): 28 to 46 s each on 16 vCPUs (AMD EPYC, Intel Xeon).", "rev-vdW-DF2 force constants of an adsorbate by finite differences in our DFT code, 2 runs (106 atoms): 663 to 1,023 s each on 16 vCPUs (Intel Xeon)."]}